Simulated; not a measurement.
{"formula": "Ni2As2O7", "space_group": "C2/m", "property": "orbital make-up of the electronic states", "method": {"name": "r²SCAN+U (U = 2.4 eV on Ni), with Löwdin's projections of the states", "program": "our DFT code", "known_error": "In our tests on eleven compounds of Cr to Ni, VASP's U, which acts on other orbitals than our DFT code's, gave the d states 1 to 9 points more of the valence edge, in one made the lowest empty state another band's, and moved the d states' centre up by up to 0.4 eV and the anion's p down by up to 0.6 in the five where those were compared, while another choice of orbitals often changes a share by 10 to 60% of itself."}, "notes": ["Our DFT code projects the states on free atoms' orbitals, made orthogonal by Löwdin's method, and our own script averages over energy, so counts and shares are approximate.", "A shell's centre is the mean energy of the middle 80% of its filled states, over all its element's atoms, and its marks are the means around their 10% and 90% points. Its count includes its share of the bonds, so a formally empty shell has one too.", "What a shell has below the lowest energy that is counted, as in the 2s bands of N, O and F, is left out, so its count can be short.", "Energies are from the valence-band top, and states are counted down to −12 eV, or −17 for As 4s. A shell may have gaps between its marks, so its centre is a mean and needn't be a level. Weight in a distant band can pull a mark far out, and the centre too.", "The U lowers the filled states of the shell that it acts on and raises the empty ones, so these figures depend on its size.", "The shares of the highest filled and the lowest empty state are means over any states that are degenerate with them. Those within 0.3 eV can differ, since a flatter band nearby can outweigh that state.", "The remaining notes are on the crystal's structure and ground state.", "A real form can lie above another if it is made at high pressure or temperature. DFT can also misrank two forms, as r²SCAN puts rutile above anatase, and hcp Co above bcc.", "In our tests on oxides of divalent Mn or Ni, the gap in r²SCAN with a U was mostly too narrow, by up to 1.8 eV.", "r²SCAN+U can choose the wrong magnetic order, or give one to a crystal that really has none."], "caution": "Some of these results are doubtful; see the notes after them.", "values": {"filled_shells": {"Ni 3d": {"electrons_per_atom": 8.2, "centre_eV": -2.19, "lower_mark_eV": -4.7, "upper_mark_eV": -0.5}, "As 4s": {"electrons_per_atom": 0.5, "centre_eV": -8.98, "lower_mark_eV": -10.6, "upper_mark_eV": -4.8}, "As 4p": {"electrons_per_atom": 1.2, "centre_eV": -5.27, "lower_mark_eV": -7.9, "upper_mark_eV": -2.3}, "O 2p": {"electrons_per_atom": 5.1, "centre_eV": -2.8, "lower_mark_eV": -6.6, "upper_mark_eV": -0.5}}, "shares_within_0.3_eV_of_the_valence_band_top_percent": {"O 2p": 68, "Ni 3d": 30, "the rest": 2}, "shares_within_0.3_eV_of_the_conduction_band_bottom_percent": {"As 4s": 28, "O 2p": 16, "Ni 3d": 1, "As 4p": 1, "the rest": 53}, "shares_of_the_highest_filled_state_percent": {"O 2p": 69, "Ni 3d": 30, "the rest": 1}, "shares_of_the_lowest_empty_state_percent": {"As 4s": 29, "O 2p": 13, "the rest": 58}}, "structure": {"cell": {"a": 6.466, "b": 8.507, "c": 4.751, "beta": 101.93}, "sites": [["Ni", "4g", 0, 0.3124, 0], ["As", "4i", 0.238, 0, 0.4014], ["O", "2c", 0, 0, 0.5], ["O", "4i", 0.402, 0, 0.7286], ["O", "8j", 0.2385, 0.1668, 0.213]], "relaxed_in": "r²SCAN+U (U = 2.4 eV on Ni)", "starting_structure": "a calculated one from the Materials Project"}, "ground_state": {"method": "r²SCAN+U", "program": "our DFT code", "energy_above_hull_meV_per_atom": 34, "magnetic_order": "antiferromagnetic"}, "notes_on_the_results": {"notes": ["The rest of the states lies in shells that aren't named, such as most elements' outer s, or in no orbital, as between the atoms. At the conduction-band bottom it is so large that the named shells are a poor description. Most metals' empty p shells aren't projected on, so their neighbours' counts and shares take in part of that weight.", "The remaining notes are on the crystal's structure and ground state.", "Another structure of this formula, a measured one (COD 2104873) in space group P1, lies 9 meV per atom below the crystal."]}, "run_times": {"this_property": ["Our DFT code, r²SCAN+U single point with density of states (22 atoms, 75 k-points, 726-point k-mesh for the density of states, spin-polarised): 32 s on 16 vCPUs (AMD EPYC)."]}}